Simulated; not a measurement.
{"formula": "GeSeS", "space_group": "P2_1/c", "property": "electronic permittivity and Born charges", "method": {"name": "HSE06 perturbation theory, with the ions held, on the structure from r²SCAN+rVV10", "program": "dft", "known_error": "In our tests of HSE06 on 19 crystals without moments, the electronic permittivity was typically 2% from the measured one, and at worst 35% too low."}, "notes": ["Those differ slightly, which adds to the error of any difference between the runs, and can by itself fail a check.", "The indices and the reflectance, at normal incidence, hold well below the gap and above the vibrations, and the polarisability is by Clausius and Mossotti's relation. A single permittivity is a mean over directions, and the single index and the reflectance follow from the mean electronic permittivity. The principal indices are listed lowest first, and the birefringence is their spread.", "Tensors have x along a and y in the plane of a and b, and a Born tensor is that of the atom at its site's listed position, with a row for each direction of the field.", "The structure's stability wasn't tested in HSE06.", "The remaining notes are on the crystal's structure and ground state.", "The gap in r²SCAN+rVV10 is typically 20 to 30% too narrow, by our tests."], "structure": {"cell": {"a": 6.207, "b": 8.434, "c": 5.989, "beta": 99.86}, "sites": [["Ge", "4e", 0.1269, 0.1388, 0.1275], ["Se", "4e", 0.2529, 0.6076, 0.5073], ["S", "4e", 0.2533, 0.1385, 0.4985]], "relaxed_in": "r²SCAN+rVV10", "starting_structure": "a calculated one, made by putting other elements into a structure from the Materials Project or the Crystallography Open Database and relaxing it with the learned potential PET-OMat"}, "values": {"electronic_permittivity": 5.38, "refractive_index": 2.32, "principal_refractive_indices": [2.202, 2.364, 2.385], "birefringence": 0.183, "reflectance_below_the_gap": 0.158, "electronic_polarisability_Å3_per_formula_unit": 10.9, "electronic_permittivity_tensor": [[4.86, 0, 0.07], [0, 5.59, 0], [0.07, 0, 5.68]], "born_charges_e": [{"site": "Ge", "mean": 2.51, "tensor": [[1.66, 0.44, 0.09], [0.77, 2.94, 0.96], [0.02, -0.61, 2.92]]}, {"site": "Se", "mean": -0.96, "tensor": [[-0.84, 0.13, -0.18], [0.31, -1.28, 0.27], [-0.15, -0.04, -0.75]]}, {"site": "S", "mean": -1.55, "tensor": [[-0.82, 0.31, 0.09], [0.25, -1.67, -0.63], [0.13, -0.66, -2.17]]}]}, "ground_state": {"method": "r²SCAN+rVV10", "program": "dft", "energy_above_hull_meV_per_atom": 7, "magnetic_order": "none"}, "notes_on_the_results": {"notes": ["Light that passes straight through the layers has indices of 2.364 and 2.372, which differ by 0.008."]}, "run_times": {"this_property": ["HSE06 single point (12 atoms, 16 k-points): 17 s on 16 vCPUs (AMD EPYC).", "HSE06 DFPT permittivity and Born charges with their ground state (12 atoms, 16 k-points): 11 min on 16 vCPUs (AMD EPYC).", "HSE06 DFPT permittivity and Born charges with their ground state (12 atoms, 60 k-points): 14 min on 32 vCPUs (AMD EPYC).", "r²SCAN DFPT permittivity and Born charges with their ground state (12 atoms, 16 k-points): 48 s on 16 vCPUs (AMD EPYC).", "r²SCAN DFPT permittivity and Born charges with their ground state (12 atoms, 60 k-points, 60-point k-mesh for the density and further k-points of its own for the field's response): 31 s on 16 vCPUs (AMD EPYC).", "Together these used 11 vCPU-hours."]}}